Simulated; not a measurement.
{"formula": "La8IrGe2", "space_group": "C2/m", "property": "relaxed structure and formation energy", "method": {"name": "r²SCAN", "program": "dft", "known_error": "On alloys and other crystals with few anions or none in our tests, it missed measured formation enthalpies by 0.05 eV per atom and volumes by 1.5% on average. Its competing phases and elements may have used any of our builds. Put on one zero, their energies agreed within 0.13 meV per atom in nine of ten, but about one magnetic run in fifty ended in another state."}, "notes": ["The values with spin–orbit coupling rest on a further run, with no atom moved and the spins started along c. All the others leave it out.", "The hull is built from a list of measured and predicted phases of these elements, in the same method. Most of those were relaxed by a learned potential and then loosely by DFT, which in a few left the potential's cell as it was.", "In our tests the cohesive energies of 22 transition metals missed by 0.4 eV per atom on average, and a compound carries its elements' errors in proportion.", "The states at the Fermi level are averaged over about 0.1 eV.", "A label such as La1 counts that element's sites, in the structure's order.", "The formation energy is relative to double hcp La, fcc Ir and diamond Ge.", "Our list of phases has no other structure of this formula, so none was compared."], "caution": "Some of these results are doubtful; see the notes after them.", "values": {"formation_energy_eV_per_atom": -0.543, "energy_above_hull_meV_per_atom": 83, "cohesive_energy_eV_per_atom": 4.75, "band_gap_eV": 0.0, "states_at_fermi_level_per_eV_per_atom": 0.8, "unenhanced_sommerfeld_coefficient_mJ_per_K2_per_mol_of_atoms": 1.88, "density_g_per_cm3": 6.64, "volume_Å3_per_atom": 32.93, "magnetic_order": "antiferromagnetic", "kind_of_order_is_decided_in_this_method": false, "net_moment_μB_per_formula_unit": 0.0, "formation_energy_with_spin_orbit_eV_per_atom": -0.537, "band_gap_with_spin_orbit_eV": 0.0, "states_at_fermi_level_with_spin_orbit_per_eV_per_atom": 0.82, "dimensions_of_bonding": 3, "is_polar": false, "nearest_neighbours_Å": {"La–Ir": 2.85, "La–Ge": 3.13}, "neighbours": {"La1": "2 Ge at 3.16 Å (88° apart) and 8 La at 3.59 to 3.88 Å", "La2": "1 Ir at 2.99 Å, 3 Ge (2 at 3.20 and 1 at 3.64 Å) and 10 La at 3.88 to 4.24 Å", "La3": "3 Ge (2 at 3.13 and 1 at 3.56 Å, the nearest two 89° apart) and 7 La at 3.51 to 3.88 Å", "La4": "2 Ir at 2.85 Å (100° apart), 1 Ge at 3.51 Å and 8 La at 3.65 to 4.11 Å", "Ir": "6 La (4 at 2.85 and 2 at 2.99 Å) [octahedron, angles 80 to 100°]", "Ge": "9 La at 3.13 to 3.64 Å"}, "lowest_mixture_of_other_formulas": [{"formula": "La5IrGe2", "space_group": "Pnma", "share_of_atoms": 0.727, "formation_energy_eV_per_atom": -0.861, "structure_is_by_analogy": true}, {"formula": "La", "share_of_atoms": 0.273}], "energy_above_that_mixture_meV_per_atom": 83}, "structure": {"cell": {"a": 18.943, "b": 4.369, "c": 8.804, "beta": 96.18}, "sites": [["La", "4i", 0.0963, 0, 0.5334], ["La", "4i", 0.1578, 0, -0.0014], ["La", "4i", 0.2839, 0, 0.6463], ["La", "4i", 0.5026, 0, 0.208], ["Ir", "2a", 0, 0, 0], ["Ge", "4i", 0.3211, 0, 0.2581]], "relaxed_in": "r²SCAN", "before_relaxation": {"source": "a calculated one from the Alexandria database", "space_group": "C2/m", "cell": {"a": 18.904, "b": 4.681, "c": 7.825, "beta": 99.56}, "sites": [["La", "4i", 0.0956, 0, 0.4955], ["La", "4i", 0.1539, 0, 0.0086], ["La", "4i", 0.285, 0, 0.6487], ["La", "4i", 0.4909, 0, 0.2197], ["Ir", "2a", 0, 0, 0], ["Ge", "4i", 0.3186, 0, 0.2543]]}}, "notes_on_the_results": {"notes": ["DFT reaches this structure both by itself and after a learned potential has taken the relaxation's first steps. No distortion of lower symmetry was looked for, except any that an order of spins or orbitals brings, so the crystal may be unstable against one.", "The magnetic order is undecided, since the lowest states are too close to rank with confidence. DFT often gives a metal weak moments that the real one lacks, so this one's may not be real."]}, "run_times": {"relaxation_and_ground_state": ["The learned potential PET-MAD, first guess at the structure, which DFT may not use (11 atoms): 17 s on 4 vCPUs (AMD EPYC).", "r²SCAN single point, 3 runs (11 atoms): from 49 s (135 k-points, light settings) to 98 s (30 k-points, spin-polarised) on 4 vCPUs (Intel Xeon), summing to 3.8 min.", "r²SCAN single point, 46 runs (spin-polarised): from 26 s (11 atoms, 135 k-points, light settings) to 5.9 min (22 atoms, 60 k-points, light settings) on 16 vCPUs, summing to 77 min.", "r²SCAN relaxation, 11 runs (spin-polarised): from 66 s (11 atoms, 120 k-points, 2 steps) to 9.3 min (22 atoms, 81 k-points, 8 steps) on 16 vCPUs (Intel Xeon), summing to 40 min.", "r²SCAN single point with band energies (11 atoms, 270 k-points, bands at 196 k-points, spin-polarised): 2.9 min on 16 vCPUs (Intel Xeon).", "r²SCAN single point with density of states (11 atoms, 80 k-points, 640-point k-mesh for the density of states, spin-polarised): 2.9 min on 16 vCPUs (Intel Xeon).", "r²SCAN+SOC single point with density of states (11 atoms, 80 k-points, 640-point k-mesh for the density of states): 13 min on 16 vCPUs (Intel Xeon).", "Together these used 36 vCPU-hours."]}}